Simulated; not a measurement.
{"formula": "W2Ni3Si", "space_group": "Amm2", "property": "orbital make-up of the electronic states", "method": {"name": "r²SCAN, with Löwdin's projections of the states", "program": "our DFT code", "known_error": "In our tests on 61 crystals, our DFT code and VASP agreed within 0.05 eV on a centre and 1 point on a share nine times in ten, but another choice of orbitals often changes a share by 10 to 60% of itself, and typically moves a centre by 0.1 eV, or by 0.3 for an early metal's d and 0.7 for a metal's p."}, "notes": ["Our DFT code projects the states on free atoms' orbitals, made orthogonal by Löwdin's method, and our own script averages over energy, so counts and shares are approximate.", "A shell's centre is the mean energy of the middle 80% of its filled states, over all its element's atoms, and its marks are the means around their 10% and 90% points. Its count includes its share of the bonds, so a formally empty shell has one too.", "Energies are from the Fermi level, and states are counted down to −12 eV, or −17 for W 5d and Si 3p. A shell may have gaps between its marks, so its centre is a mean and needn't be a level. Weight in a distant band can pull a mark far out, and the centre too.", "Densities of states are of both spins, and are converged to about 5%, except beside narrow peaks and in dips. Those at the Fermi level are averaged over about 0.1 eV, so beside a steep edge they take in its tail.", "The rest of the states lies in shells that aren't named, such as most elements' outer s, or in no orbital, as between the atoms. Most metals' empty p shells aren't projected on, so their neighbours' counts and shares take in part of that weight.", "These states are calculated without spin–orbit coupling, which would split W 5d."], "caution": "The crystal's structure or ground state is in some doubt; see the notes after the results.", "values": {"filled_shells": {"W 5d": {"electrons_per_atom": 5.1, "centre_eV": -2.93, "lower_mark_eV": -5.9, "upper_mark_eV": -0.5}, "Ni 3d": {"electrons_per_atom": 8.8, "centre_eV": -2.57, "lower_mark_eV": -4.5, "upper_mark_eV": -0.7}, "Si 3p": {"electrons_per_atom": 3.0, "centre_eV": -5.63, "lower_mark_eV": -9.6, "upper_mark_eV": -2.1}}, "states_at_the_fermi_level_per_eV_per_atom": 0.66, "mean_states_per_eV_per_atom_in_ranges_from_the_fermi_level": {"−1.5 to 0 eV": 1.15, "−0.3 to 0 eV": 0.72, "0 to 0.3 eV": 0.71, "0 to 1.5 eV": 0.53}, "shares_at_the_fermi_level_percent": {"Ni 3d": 55, "W 5d": 35, "Si 3p": 3, "the rest": 7}, "states_at_the_fermi_level_per_eV_per_atom_of_its_element": {"W 5d": 0.7, "Ni 3d": 0.72, "Si 3p": 0.13}}, "structure": {"cell": {"a": 7.553, "b": 4.733, "c": 8.073}, "sites": [["W", "4c", 0.1831, 0, 0], ["W", "4c", 0.3095, 0, 0.3304], ["Ni", "2a", 0, 0, 0.4962], ["Ni", "2b", 0.5, 0, 0.8494], ["Ni", "4c", 0.2592, 0, 0.6603], ["Ni", "4d", 0, 0.2467, 0.2501], ["Si", "4e", 0.5, 0.2469, 0.0858]], "relaxed_in": "r²SCAN", "starting_structure": "a calculated one from the Materials Project"}, "ground_state": {"method": "r²SCAN", "program": "our DFT code", "energy_above_hull_meV_per_atom": 93, "magnetic_order": "ferromagnetic", "kind_of_order_is_decided_in_this_method": false}, "notes_on_the_results": {"notes": ["Within 1.5 eV of the Fermi level the density of states, per eV and atom and averaged over about 0.1 eV, is highest (1.54) at −1.35 eV. Within 1.5 eV of the Fermi level it is lowest (0.33) at +0.90 eV.", "The remaining notes are on the crystal's structure and ground state.", "The crystal lies 93 meV per atom above another structure of this formula, one from our own calculations in space group R-3m.", "The magnetic order is undecided, since the lowest states are too close to rank with confidence. DFT often gives a metal weak moments that the real one lacks, so this one's may not be real."]}, "run_times": {"this_property": ["Our DFT code, r²SCAN single point with density of states (12 atoms, 405 k-points, 2,304-point k-mesh for the density of states, spin-polarised): 3.3 min on 16 vCPUs (Intel Xeon)."]}}